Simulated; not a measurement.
{"series": "dissociative adsorption, as the crystal changes (reaction: AsH₃(g) → AsH₂* + H*; face: (001)-2×1; cover of the other sites: none; site: neighbouring atoms of two dimers in one row)", "what_changes": "the crystal", "about": "These values are gathered from the members' own records, and the series may have further members that aren't given here. A pair of members is compared in the methods that have both. The methods disagree on it if two put it in opposite orders, each by more than any stated margin, and it's otherwise too close to tell if one is within that margin. Signs are counted likewise. A percentage is null where the mean size is within the margin. Agreement between methods doesn't show that they're right.", "quantities": [{"quantity": "the barrier from the lowest earlier minimum on the surface to the saddle, in eV", "methods_and_checks": ["Plane-wave PAW DFT on slabs in the DFT code, with no zero-point terms. A learned potential proposed the structures, r²SCAN+rVV10 converged them, and any other method is a single point on those. This sort of step missed our check against measurements. Against 3 measured activation energies of hydrides' and HCl's sticking on Si(001) and Ge(001), with zero-point terms added and the lowest of our mechanisms for each, r²SCAN+rVV10 was off by 0.33 eV on average (98% of their mean size), and too low in each. On the same structures the error was 0.26 eV (77%) in HSE06-D3(BJ), 0.21 eV (62%) in rev-vdW-DF2, 0.19 eV (57%) in RPBE. An apparent activation energy of sticking is only a rough measure of the saddle's energy from the gas. RPBE has no dispersion term, so can put a state that dispersion binds, as it does a large adsorbed molecule, far too high. The methods' agreement is therefore also counted without it."], "members": [{"member": "Ge, at neighbouring atoms of two dimers in one row (bare Ge and bare Ge)", "r²SCAN+rVV10": 0.42, "HSE06-D3(BJ)": 0.52, "rev-vdW-DF2": 0.45, "RPBE": 0.47}, {"member": "Si, at neighbouring atoms of two dimers in one row (bare Si and bare Si)", "note": "Its own record lists a doubt.", "r²SCAN+rVV10": 0.26, "HSE06-D3(BJ)": 0.31, "rev-vdW-DF2": 0.25, "RPBE": 0.27}], "agreement": {"margin": 0.03, "all methods but RPBE": {"on_each_member's_sign": {"agree": 2, "disagree": 0}, "on_each_pair's_order": {"agree": 1, "disagree": 0}}, "all methods": {"on_each_member's_sign": {"agree": 2, "disagree": 0}, "on_each_pair's_order": {"agree": 1, "disagree": 0}}, "HSE06-D3(BJ) against r²SCAN+rVV10": {"on_each_member's_sign": {"agree": 2, "disagree": 0}, "on_each_pair's_order": {"agree": 1, "disagree": 0}, "mean_difference": 0.075, "mean_absolute_difference_as_percent_of_the_mean_size": 22.1, "mean_absolute_difference_in_changes_between_members_as_percent_of_their_mean_size": 31.3}, "rev-vdW-DF2 against r²SCAN+rVV10": {"on_each_member's_sign": {"agree": 2, "disagree": 0}, "on_each_pair's_order": {"agree": 1, "disagree": 0}, "mean_difference": 0.01, "mean_absolute_difference_as_percent_of_the_mean_size": 5.9, "mean_absolute_difference_in_changes_between_members_as_percent_of_their_mean_size": 25.0}, "RPBE against r²SCAN+rVV10": {"on_each_member's_sign": {"agree": 2, "disagree": 0}, "on_each_pair's_order": {"agree": 1, "disagree": 0}, "mean_difference": 0.03, "mean_absolute_difference_as_percent_of_the_mean_size": 8.8, "mean_absolute_difference_in_changes_between_members_as_percent_of_their_mean_size": 25.0}}}, {"quantity": "the largest rise on the whole way from the reactants to the products, any desorption included, in eV", "methods_and_checks": ["Plane-wave PAW DFT on slabs in the DFT code, with no zero-point terms. A learned potential proposed the structures, r²SCAN+rVV10 converged them, and any other method is a single point on those. This sort of step missed our check against measurements. Against 3 measured activation energies of hydrides' and HCl's sticking on Si(001) and Ge(001), with zero-point terms added and the lowest of our mechanisms for each, r²SCAN+rVV10 was off by 0.33 eV on average (98% of their mean size), and too low in each. On the same structures the error was 0.26 eV (77%) in HSE06-D3(BJ), 0.21 eV (62%) in rev-vdW-DF2, 0.19 eV (57%) in RPBE. An apparent activation energy of sticking is only a rough measure of the saddle's energy from the gas. RPBE has no dispersion term, so can put a state that dispersion binds, as it does a large adsorbed molecule, far too high. The methods' agreement is therefore also counted without it."], "members": [{"member": "Ge, at neighbouring atoms of two dimers in one row (bare Ge and bare Ge)", "r²SCAN+rVV10": 0.42, "HSE06-D3(BJ)": 0.52, "rev-vdW-DF2": 0.45, "RPBE": 0.47}, {"member": "Si, at neighbouring atoms of two dimers in one row (bare Si and bare Si)", "note": "Its own record lists a doubt.", "r²SCAN+rVV10": 0.26, "HSE06-D3(BJ)": 0.31, "rev-vdW-DF2": 0.25, "RPBE": 0.27}], "agreement": {"margin": 0.03, "all methods but RPBE": {"on_each_member's_sign": {"agree": 2, "disagree": 0}, "on_each_pair's_order": {"agree": 1, "disagree": 0}}, "all methods": {"on_each_member's_sign": {"agree": 2, "disagree": 0}, "on_each_pair's_order": {"agree": 1, "disagree": 0}}, "HSE06-D3(BJ) against r²SCAN+rVV10": {"on_each_member's_sign": {"agree": 2, "disagree": 0}, "on_each_pair's_order": {"agree": 1, "disagree": 0}, "mean_difference": 0.075, "mean_absolute_difference_as_percent_of_the_mean_size": 22.1, "mean_absolute_difference_in_changes_between_members_as_percent_of_their_mean_size": 31.3}, "rev-vdW-DF2 against r²SCAN+rVV10": {"on_each_member's_sign": {"agree": 2, "disagree": 0}, "on_each_pair's_order": {"agree": 1, "disagree": 0}, "mean_difference": 0.01, "mean_absolute_difference_as_percent_of_the_mean_size": 5.9, "mean_absolute_difference_in_changes_between_members_as_percent_of_their_mean_size": 25.0}, "RPBE against r²SCAN+rVV10": {"on_each_member's_sign": {"agree": 2, "disagree": 0}, "on_each_pair's_order": {"agree": 1, "disagree": 0}, "mean_difference": 0.03, "mean_absolute_difference_as_percent_of_the_mean_size": 8.8, "mean_absolute_difference_in_changes_between_members_as_percent_of_their_mean_size": 25.0}}}, {"quantity": "the saddle's energy from the gas, in eV", "methods_and_checks": ["Plane-wave PAW DFT on slabs in the DFT code, with no zero-point terms. A learned potential proposed the structures, r²SCAN+rVV10 converged them, and any other method is a single point on those. This sort of step missed our check against measurements. Against 3 measured activation energies of hydrides' and HCl's sticking on Si(001) and Ge(001), with zero-point terms added and the lowest of our mechanisms for each, r²SCAN+rVV10 was off by 0.33 eV on average (98% of their mean size), and too low in each. On the same structures the error was 0.26 eV (77%) in HSE06-D3(BJ), 0.21 eV (62%) in rev-vdW-DF2, 0.19 eV (57%) in RPBE. An apparent activation energy of sticking is only a rough measure of the saddle's energy from the gas. RPBE has no dispersion term, so can put a state that dispersion binds, as it does a large adsorbed molecule, far too high. The methods' agreement is therefore also counted without it."], "members": [{"member": "Ge, at neighbouring atoms of two dimers in one row (bare Ge and bare Ge)", "r²SCAN+rVV10": -0.4, "HSE06-D3(BJ)": -0.45, "rev-vdW-DF2": -0.17, "RPBE": 0.28}, {"member": "Si, at neighbouring atoms of two dimers in one row (bare Si and bare Si)", "note": "Its own record lists a doubt.", "r²SCAN+rVV10": -0.75, "HSE06-D3(BJ)": -0.89, "rev-vdW-DF2": -0.6, "RPBE": -0.16}], "agreement": {"margin": 0.03, "all methods but RPBE": {"on_each_member's_sign": {"agree": 2, "disagree": 0}, "on_each_pair's_order": {"agree": 1, "disagree": 0}}, "all methods": {"on_each_member's_sign": {"agree": 1, "disagree": 1}, "on_each_pair's_order": {"agree": 1, "disagree": 0}}, "HSE06-D3(BJ) against r²SCAN+rVV10": {"on_each_member's_sign": {"agree": 2, "disagree": 0}, "on_each_pair's_order": {"agree": 1, "disagree": 0}, "mean_difference": -0.095, "mean_absolute_difference_as_percent_of_the_mean_size": 16.5, "mean_absolute_difference_in_changes_between_members_as_percent_of_their_mean_size": 25.7}, "rev-vdW-DF2 against r²SCAN+rVV10": {"on_each_member's_sign": {"agree": 2, "disagree": 0}, "on_each_pair's_order": {"agree": 1, "disagree": 0}, "mean_difference": 0.19, "mean_absolute_difference_as_percent_of_the_mean_size": 33.0, "mean_absolute_difference_in_changes_between_members_as_percent_of_their_mean_size": 22.9}, "RPBE against r²SCAN+rVV10": {"on_each_member's_sign": {"agree": 1, "disagree": 1}, "on_each_pair's_order": {"agree": 1, "disagree": 0}, "mean_difference": 0.635, "mean_absolute_difference_as_percent_of_the_mean_size": 110.4, "mean_absolute_difference_in_changes_between_members_as_percent_of_their_mean_size": 25.7}}}, {"quantity": "the adsorption energy, in eV", "methods_and_checks": ["Plane-wave PAW DFT on slabs in the DFT code, with no zero-point terms. A learned potential proposed the structures, r²SCAN+rVV10 converged them, and any other method is a single point on those. This sort of step missed our check against measurements. Against 3 measured activation energies of hydrides' and HCl's sticking on Si(001) and Ge(001), with zero-point terms added and the lowest of our mechanisms for each, r²SCAN+rVV10 was off by 0.33 eV on average (98% of their mean size), and too low in each. On the same structures the error was 0.26 eV (77%) in HSE06-D3(BJ), 0.21 eV (62%) in rev-vdW-DF2, 0.19 eV (57%) in RPBE. An apparent activation energy of sticking is only a rough measure of the saddle's energy from the gas. RPBE has no dispersion term, so can put a state that dispersion binds, as it does a large adsorbed molecule, far too high. The methods' agreement is therefore also counted without it."], "members": [{"member": "Ge, at neighbouring atoms of two dimers in one row (bare Ge and bare Ge)", "r²SCAN+rVV10": -0.82, "HSE06-D3(BJ)": -0.97, "rev-vdW-DF2": -0.62, "RPBE": -0.2}, {"member": "Si, at neighbouring atoms of two dimers in one row (bare Si and bare Si)", "note": "Its own record lists a doubt.", "r²SCAN+rVV10": -1.01, "HSE06-D3(BJ)": -1.2, "rev-vdW-DF2": -0.85, "RPBE": -0.43}], "agreement": {"margin": 0.03, "all methods but RPBE": {"on_each_member's_sign": {"agree": 2, "disagree": 0}, "on_each_pair's_order": {"agree": 1, "disagree": 0}}, "all methods": {"on_each_member's_sign": {"agree": 2, "disagree": 0}, "on_each_pair's_order": {"agree": 1, "disagree": 0}}, "HSE06-D3(BJ) against r²SCAN+rVV10": {"on_each_member's_sign": {"agree": 2, "disagree": 0}, "on_each_pair's_order": {"agree": 1, "disagree": 0}, "mean_difference": -0.17, "mean_absolute_difference_as_percent_of_the_mean_size": 18.6, "mean_absolute_difference_in_changes_between_members_as_percent_of_their_mean_size": 21.1}, "rev-vdW-DF2 against r²SCAN+rVV10": {"on_each_member's_sign": {"agree": 2, "disagree": 0}, "on_each_pair's_order": {"agree": 1, "disagree": 0}, "mean_difference": 0.18, "mean_absolute_difference_as_percent_of_the_mean_size": 19.7, "mean_absolute_difference_in_changes_between_members_as_percent_of_their_mean_size": 21.1}, "RPBE against r²SCAN+rVV10": {"on_each_member's_sign": {"agree": 2, "disagree": 0}, "on_each_pair's_order": {"agree": 1, "disagree": 0}, "mean_difference": 0.6, "mean_absolute_difference_as_percent_of_the_mean_size": 65.6, "mean_absolute_difference_in_changes_between_members_as_percent_of_their_mean_size": 21.1}}}, {"quantity": "the reaction energy, in eV", "methods_and_checks": ["Plane-wave PAW DFT on slabs in the DFT code, with no zero-point terms. A learned potential proposed the structures, r²SCAN+rVV10 converged them, and any other method is a single point on those. This sort of step missed our check against measurements. Against 3 measured activation energies of hydrides' and HCl's sticking on Si(001) and Ge(001), with zero-point terms added and the lowest of our mechanisms for each, r²SCAN+rVV10 was off by 0.33 eV on average (98% of their mean size), and too low in each. On the same structures the error was 0.26 eV (77%) in HSE06-D3(BJ), 0.21 eV (62%) in rev-vdW-DF2, 0.19 eV (57%) in RPBE. An apparent activation energy of sticking is only a rough measure of the saddle's energy from the gas. RPBE has no dispersion term, so can put a state that dispersion binds, as it does a large adsorbed molecule, far too high. The methods' agreement is therefore also counted without it."], "members": [{"member": "Ge, at neighbouring atoms of two dimers in one row (bare Ge and bare Ge)", "r²SCAN+rVV10": -1.54, "HSE06-D3(BJ)": -1.6, "rev-vdW-DF2": -1.2, "RPBE": -0.79}, {"member": "Si, at neighbouring atoms of two dimers in one row (bare Si and bare Si)", "note": "Its own record lists a doubt.", "r²SCAN+rVV10": -2.4, "HSE06-D3(BJ)": -2.42, "rev-vdW-DF2": -1.97, "RPBE": -1.58}], "agreement": {"margin": 0.03, "all methods but RPBE": {"on_each_member's_sign": {"agree": 2, "disagree": 0}, "on_each_pair's_order": {"agree": 1, "disagree": 0}}, "all methods": {"on_each_member's_sign": {"agree": 2, "disagree": 0}, "on_each_pair's_order": {"agree": 1, "disagree": 0}}, "HSE06-D3(BJ) against r²SCAN+rVV10": {"on_each_member's_sign": {"agree": 2, "disagree": 0}, "on_each_pair's_order": {"agree": 1, "disagree": 0}, "mean_difference": -0.04, "mean_absolute_difference_as_percent_of_the_mean_size": 2.0, "mean_absolute_difference_in_changes_between_members_as_percent_of_their_mean_size": 4.7}, "rev-vdW-DF2 against r²SCAN+rVV10": {"on_each_member's_sign": {"agree": 2, "disagree": 0}, "on_each_pair's_order": {"agree": 1, "disagree": 0}, "mean_difference": 0.385, "mean_absolute_difference_as_percent_of_the_mean_size": 19.5, "mean_absolute_difference_in_changes_between_members_as_percent_of_their_mean_size": 10.5}, "RPBE against r²SCAN+rVV10": {"on_each_member's_sign": {"agree": 2, "disagree": 0}, "on_each_pair's_order": {"agree": 1, "disagree": 0}, "mean_difference": 0.785, "mean_absolute_difference_as_percent_of_the_mean_size": 39.8, "mean_absolute_difference_in_changes_between_members_as_percent_of_their_mean_size": 8.1}}}]}